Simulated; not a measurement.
{"formula": "Hf2O(PO4)2", "space_group": "C2/m", "property": "Seebeck coefficient against doping and temperature", "of": {"carriers": "holes"}, "method": {"name": "Boltzmann equation at a constant relaxation time, on HSE06's bands with spin–orbit coupling, as our own script fitted them to its levels and r²SCAN's", "program": "The DFT code and BoltzTraP2 26.3.1", "known_error": "In our only tests with gaps over 1 eV in r²SCAN, on three oxides and TiCoSb, whose gaps reach 2.2 eV, it fell short of all 14 measured coefficients, typically by a third."}, "notes": ["BoltzTraP2 interpolated the bands from 146 k-points that symmetry leaves distinct, and misses further points near the edges by about 1 meV.", "Each mass is that of one parabolic band with as many holes and the same conductivity or Seebeck coefficient.", "The values without an axis are for grains of all orientations side by side. In so low a symmetry the axes are the conductivity's principal ones, which are found anew at each doping and temperature.", "While one sign of carrier conducts, the coefficient depends on how the relaxation time changes with energy, and not on its length. The second set of values has scattering in proportion to the density of states, which in doped crystals missed measurements by more, nearly always falling short, and sometimes had the wrong sign.", "Doping only moves the Fermi level in the static crystal's bands, which is crude at 10²¹ per cm³. Phonon drag and polarons are left out, and whether the crystal can be so doped or so heated isn't calculated.", "The remaining notes are on the crystal's structure and ground state.", "The gap in r²SCAN is typically 20 to 30% too narrow, by our tests."], "caution": "Some of these results are doubtful; see the notes after them.", "structure": {"cell": {"a": 13.692, "b": 6.59, "c": 10.075, "beta": 131.69}, "sites": [["Hf", "4i", 0.0571, 0, 0.4028], ["Hf", "4i", 0.3158, 0, 0.8649], ["P", "4i", 0.1698, 0, 0.0427], ["P", "4i", 0.4075, 0, 0.6639], ["O", "4i", 0.0327, 0, 0.8566], ["O", "4i", 0.1142, 0, 0.6565], ["O", "4i", 0.2667, 0, 0.5963], ["O", "4i", 0.2732, 0, 0.025], ["O", "4i", 0.4847, 0, 0.8668], ["O", "8j", 0.0696, 0.3108, 0.3965], ["O", "8j", 0.1849, 0.1899, 0.1422]], "relaxed_in": "r²SCAN", "starting_structure": "a calculated one from the Materials Project"}, "values": {"net_doping_per_cm3": [1e+18, 1e+19, 1e+20, 1e+21], "seebeck_coefficient_microvolt_per_K": {"300 K": [707, 509, 311, 125], "600 K": [777, 578, 380, 186], "900 K": [811, 612, 414, 216]}, "seebeck_coefficient_with_scattering_by_density_of_states_microvolt_per_K": {"300 K": [678, 480, 284, 104], "600 K": [747, 549, 351, 156], "900 K": [781, 583, 384, 186]}, "seebeck_coefficient_by_axis_microvolt_per_K": {"best conducting": {"300 K": [715, 516, 319, 132], "600 K": [782, 583, 385, 189], "900 K": [812, 613, 415, 216]}, "second": {"300 K": [687, 489, 291, 105], "600 K": [759, 561, 363, 171], "900 K": [810, 612, 414, 221]}, "third": {"300 K": [666, 468, 270, 74], "600 K": [744, 545, 348, 162], "900 K": [800, 602, 405, 215]}}, "conductivity_over_relaxation_time_1e18_per_ohm_m_s": {"300 K": [0.007, 0.07, 0.7, 6.4], "600 K": [0.0059, 0.059, 0.59, 5.6], "900 K": [0.0049, 0.049, 0.48, 4.6]}, "conductivity_over_relaxation_time_by_axis_1e18_per_ohm_m_s": {"best conducting": {"300 K": [0.017, 0.17, 1.6, 16], "600 K": [0.015, 0.15, 1.5, 14], "900 K": [0.012, 0.12, 1.2, 12]}, "second": {"300 K": [0.003, 0.03, 0.29, 2.3], "600 K": [0.0021, 0.021, 0.21, 1.8], "900 K": [0.0017, 0.017, 0.16, 1.5]}, "third": {"300 K": [0.0017, 0.017, 0.16, 1.1], "600 K": [0.001, 0.01, 0.099, 0.81], "900 K": [0.00075, 0.0075, 0.074, 0.66]}}, "fermi_level_below_the_valence_band_top_eV": {"300 K": [-0.16, -0.1, -0.03, 0.05], "600 K": [-0.36, -0.24, -0.12, 0.02], "900 K": [-0.59, -0.41, -0.23, -0.04]}, "conductivity_mass_in_electron_masses": {"300 K": [4.0, 4.0, 4.0, 4.4], "600 K": [4.7, 4.8, 4.8, 5.1], "900 K": [5.8, 5.8, 5.8, 6.2]}, "seebeck_mass_in_electron_masses": {"300 K": [5.2, 5.2, 5.2, 4.8], "600 K": [4.5, 4.5, 4.5, 4.2], "900 K": [3.9, 3.9, 3.9, 3.7]}, "highest_power_factor_over_relaxation_time_1e10_W_per_m_K2_s": {"300 K": 11, "600 K": 19, "900 K": 21}, "doping_at_that_power_factor_per_cm3": {"300 K": 6e+20, "600 K": 1e+21, "900 K": 1e+21}, "seebeck_coefficient_at_that_power_factor_microvolt_per_K": {"300 K": 165, "600 K": 186, "900 K": 216}, "gap_of_these_bands_eV": 6.76}, "ground_state": {"method": "r²SCAN", "program": "dft", "energy_above_hull_meV_per_atom": 0, "magnetic_order": "none"}, "notes_on_the_results": {"notes": ["The bands are r²SCAN's, corrected by a fit to HSE06's own levels at 37 k-points. Near the edges the fit misses a point that is left out of it by about 3 meV, on average.", "The bands have a gap of 6.76 eV, against a gap of 5.56 eV in r²SCAN with spin–orbit coupling.", "Within 0.3 eV of their top, the valence bands have maxima at the zone-boundary point k = (1, 0, 0) (one valley), at Γ (one valley, 0.09 eV lower) and at a point near k = (0.5, 0, −0.43) (2 valleys, 0.18 eV lower). Here k is in the reciprocal axes of the conventional cell. Valleys with a barrier of under 15 meV between them count as one.", "The highest power factor is sought among the dopings of 10¹⁷ to 10²¹ per cm³ that give the coefficient the carriers' own sign, and leave the Fermi level within 0.5 eV of the gap. At 600 and 900 K it is still rising at one of those limits."]}, "run_times": {"this_property": ["r²SCAN+SOC single point with band energies, 6 runs (26 atoms, 36 k-points): from 22 s (bands at 8 k-points) to 54 s (bands at 48 k-points) on 16 vCPUs (AMD EPYC), summing to 4.0 min.", "Gaussian-process model of a hybrid's correction to the bands, 3 runs: 2 s each on 4 vCPUs (AMD EPYC), summing to 6 s.", "HSE06+SOC single point with band energies, 5 runs (26 atoms, 16 k-points, bands at 6 k-points, light settings): 1.7 to 1.9 min each on 32 vCPUs (AMD EPYC), summing to 8.6 min.", "BoltzTraP2, band interpolation and Boltzmann transport (26 atoms, 21 bands, 146 irreducible k-points): 7 s on 4 vCPUs (AMD EPYC).", "BoltzTraP2, band interpolation and search for valleys (26 atoms, 21 bands, 146 irreducible k-points): 3 s on 4 vCPUs (AMD EPYC).", "Together these used 5.7 vCPU-hours."]}}